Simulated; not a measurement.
{"formula": "HfTi5Zn6", "space_group": "Immm", "property": "orbital make-up of the electronic states", "method": {"name": "r²SCAN, with Löwdin's projections of the states", "program": "our DFT code", "known_error": "In our tests on 61 crystals, our DFT code and VASP agreed within 0.05 eV on a centre and 1 point on a share nine times in ten, but another choice of orbitals often changes a share by 10 to 60% of itself, and typically moves a centre by 0.1 eV, or by 0.3 for an early metal's d and 0.7 for a metal's p."}, "notes": ["Our DFT code projects the states on free atoms' orbitals, made orthogonal by Löwdin's method, and our own script averages over energy, so counts and shares are approximate.", "A shell's centre is the mean energy of the middle 80% of its filled states, over all its element's atoms, and its marks are the means around their 10% and 90% points. Its count includes its share of the bonds, so a formally empty shell has one too.", "In our tests against measurement (in arXiv:1505.05245 and arXiv:2007.11150), r²SCAN put the d states of Zn and Cd 1.6 to 3.2 eV too high.", "Energies are from the Fermi level, and states are counted down to −17 eV. A shell may have gaps between its marks, so its centre is a mean and needn't be a level. Weight in a distant band can pull a mark far out, and the centre too.", "Densities of states are of both spins, and are converged to about 5%, except beside narrow peaks and in dips. Those at the Fermi level are averaged over about 0.1 eV, so beside a steep edge they take in its tail.", "The rest of the states lies in shells that aren't named, such as most elements' outer s, or in no orbital, as between the atoms. Most metals' empty p shells aren't projected on, so their neighbours' counts and shares take in part of that weight.", "These states are calculated without spin–orbit coupling, which would split Hf 5d."], "caution": "The crystal's structure or ground state is in some doubt; see the notes after the results.", "values": {"filled_shells": {"Hf 5d": {"electrons_per_atom": 3.8, "centre_eV": -1.98, "lower_mark_eV": -5.5, "upper_mark_eV": -0.4}, "Ti 3d": {"electrons_per_atom": 3.2, "centre_eV": -1.4, "lower_mark_eV": -4.5, "upper_mark_eV": -0.3}, "Zn 3d": {"electrons_per_atom": 9.9, "centre_eV": -7.36, "lower_mark_eV": -7.6, "upper_mark_eV": -7.1}}, "states_at_the_fermi_level_per_eV_per_atom": 0.27, "mean_states_per_eV_per_atom_in_ranges_from_the_fermi_level": {"−1.5 to 0 eV": 0.8, "−0.3 to 0 eV": 0.59, "0 to 0.3 eV": 0.34, "0 to 1.5 eV": 0.93}, "shares_at_the_fermi_level_percent": {"Ti 3d": 78, "Hf 5d": 8, "Zn 3d": 1, "the rest": 13}, "states_at_the_fermi_level_per_eV_per_atom_of_its_element": {"Hf 5d": 0.26, "Ti 3d": 0.51, "Zn 3d": 0.007}}, "structure": {"cell": {"a": 4.455, "b": 6.326, "c": 13.343}, "sites": [["Hf", "2a", 0, 0, 0], ["Ti", "2d", 0.5, 0, 0.5], ["Ti", "4i", 0, 0, 0.3301], ["Ti", "4j", 0.5, 0, 0.1628], ["Zn", "4h", 0, 0.2325, 0.5], ["Zn", "8l", 0, 0.2586, 0.1698]], "relaxed_in": "r²SCAN", "starting_structure": "a calculated one from the Alexandria database"}, "ground_state": {"method": "r²SCAN", "program": "our DFT code", "energy_above_hull_meV_per_atom": 35, "magnetic_order": "antiferromagnetic", "kind_of_order_is_decided_in_this_method": false}, "notes_on_the_results": {"notes": ["Within 1.5 eV of the Fermi level the density of states, per eV and atom and averaged over about 0.1 eV, is highest (1.28) at +1.30 eV. Within 1.5 eV of the Fermi level it is lowest (0.24) at +0.05 eV.", "The remaining notes are on the crystal's structure and ground state.", "The magnetic order is undecided, since the lowest states are too close to rank with confidence. Only some starts reach its moments, and DFT often gives such a metal moments that the real one lacks, so this one's may not be real."]}, "run_times": {"this_property": ["Our DFT code, r²SCAN single point with density of states (12 atoms, 9×9×9 k-mesh, 16×16×16 k-mesh for the density of states, spin-polarised): 6.5 min on 16 vCPUs (AMD EPYC)."]}}